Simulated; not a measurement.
{"property": "core-level binding energies and their shifts (XPS)", "surface": "bare Ru(0001)", "species": "SiMe3Cl (chlorotrimethylsilane), adsorbed whole. Its Cl is bonded to 1 Ru of the surface.", "structure_from": "r²SCAN+rVV10 in our DFT code relaxed it, after a search with a learned potential. It's the lowest structure found in which the adsorbate stays whole, but the search also met a lower product of a reaction. In that functional it lies at -0.87 eV from the clean slab and the free adsorbate.", "series": ["Core levels after adsorption of trimethylsilyl compounds, Me3SiX, on bare Ru(0001), changing the group X", "Core levels after adsorption of the methylchlorosilanes on bare Ru(0001), changing the number of Cl", "Core levels after adsorption of SiMe3Cl on the close-packed faces of bare metals, changing the metal", "Core levels after adsorption of SiMe3Cl on the metals, nitrides and oxides that meet in selective deposition, changing the surface", "Core levels after adsorption of SiMe3Cl on Ru(0001), changing how the surface is ended"], "slab": "The slab was cut from the bulk crystal, with 4 atomic layers. The lowest 2 are held at the bulk's places. Here its cell has 64 Ru, Si, 3 C, 9 H and Cl in all, on 1.01 nm², which makes 0.99 of the added species per nm².", "definition": "A binding energy is the energy that takes one electron out of that atom's core shell, with the other electrons relaxed and the nuclei held, as in the main line of an X-ray photoelectron spectrum (XPS). It counts from the Fermi level. For a shift from a gas, the clean face's work function is added. A shift is this line less the other, so that a positive one is a higher binding energy. Its initial-state part is the change in the depth of the shell's Kohn–Sham level without a hole, and its final-state part is the rest, which is negative where the hole is better screened. Satellites, multiplets and vibrations are left out.", "method": "Plane-wave PAW DFT in VASP 6.6.1, in r²SCAN, RPBE and PBEsol, all on that one structure, with a cutoff of 450 eV, real-space projectors, Gaussian smearing of 0.15 eV, a shifted 3×3 mesh, and the Coulomb kernel cut off across the vacuum. The PAW files are Ru, Si_GW, C, H and Cl_GW. Each energy is the difference of two self-consistent total energies, with and without the hole (ΔSCF). The hole is spherical and has no spin, and the rest of the core is frozen. The runs have no spin. The electron goes to the Fermi level. Our own classical correction, for a charge and its mirror image with the calculated dipole, takes out the repulsion of the hole's periodic images. Charges are Bader's, from critic2, and count the hole's own. They're only a rough guide to a shift, since a hole makes its atom's basin swell, and the border between two atoms of one element moves easily. So a species' gain of Bader electrons overstates what the hole draws from the slab, most of all where its atom is bonded to the surface. A bond here is a distance within about 0.4 Å of the sum of two covalent radii.", "scale": "The calculation gives only differences, so each functional is made to match one measured line of each element, which no shift depends on: Si 2p3/2 at 107.1 eV in SiH4 gas (our estimate from the 107.3 eV that Ozaki et al., 2016 give for Si 2p, which we take for the doublet's centre); Cl 2p3/2 at 207.39 eV in HCl gas (as given by Beach, 1985); C 1s at 290.84 eV in CH4 gas (as given by Wang and Chong, 2025); Ru 3d5/2 at 280 eV from the Fermi level in ruthenium (as given by the X-Ray Data Booklet).", "known_errors": "Our lab check was on faces of metals, clean and with atoms or small molecules. r²SCAN missed 19 measured shifts of the substrate's own top atoms by 0.07 eV on average, or 20% of their mean size (RPBE by 0.06 eV and PBEsol by 0.06 eV), and by 0.1 at most, and had the right sign in 15 of the 15 of 0.2 eV or more. It missed 34 binding energies by 0.20 eV on average, or 0.05% (RPBE by 0.26 eV and PBEsol by 0.27 eV), and by 0.7 at most. In a change of those from one species or surface to another it missed by 0.29 eV, or 23% of the changes' mean size. That met our own marks. It had no case like this one, with such a species on this sort of substrate, so these values' errors may be larger. On the molecules by which we chose the PAW files, r²SCAN's shifts differed on average from those of all-electron PySCF, whose whole core relaxes, by 0.18 eV for Si (7%; 6 molecules; 0.11 eV in the final-state part alone), 0.09 eV for Cl (3%; 7 molecules; 0.03 eV in the final-state part alone), 0.05 eV for C (1%; 10 molecules; 0.03 eV in the final-state part alone) and 0.34 eV for Ru (5%; 3 molecules; 0.07 eV in the final-state part alone). In tests on Al, Cu or Ru, a line moved by 0.02 eV on average and 0.07 at most with the holes twice as far apart, at the same coverage (6 holes, in PBEsol); by 0.01 eV on average and 0.02 at most with a finer k-mesh (6 holes, in PBEsol); by 0.04 eV on average and 0.14 at most with a cutoff of 600 eV and exact projectors (6 holes, in r²SCAN). At the top of a tall species the holes' distance moved one by 0.11 eV. No thicker slab of a metal was tested. No shift of a surface species from a free molecule was checked against measurements, and such a one also has the error of the face's vacuum level. The lines are for this coverage, and include the field of the species in the other cells. In three PBEsol tests outside metals, a quarter of the coverage moved a line by 0.14 to 0.37 eV, or 14 to 27% of the species' change to the vacuum level. A line also depends on its structure: bonds 0.02 Å shorter moved one molecule's Hf 4f by 0.22 eV.", "substrate": {"about": "Its own lines are of a hole in a supercell of 96 atoms of the bulk crystal, at the slab's calculated lattice. The scales' crystals have lattices of their own, so even a pure metal's line can differ a little from the one that sets its scale.", "binding_energy_eV": {"Ru 3d5/2": {"r²SCAN": 279.99, "RPBE": 280.0, "PBEsol": 279.99}}, "clean_face's_work_function_eV": {"r²SCAN": 5.05, "RPBE": 4.87, "PBEsol": 5.17}, "work_function_with_the_species_in_r²SCAN_eV": 3.78}, "lines": [{"line": "Si 2p3/2", "atom": "Si1", "which_is": "Si in SiMe3Cl, bonded to 3 C and Cl", "atoms_like_it_with_itself": 1, "bond_lengths_ang": {"C": [1.85, 1.85, 1.86], "Cl": [2.14]}, "height_over_the_clean_face's_outermost_heavy_atom_ang": 3.9, "binding_energy_eV": {"r²SCAN": 101.3, "RPBE": 101.2, "PBEsol": 101.11}, "shifts": [{"from": "free SiMe3Cl's Si bonded to 3 C and Cl", "eV": {"r²SCAN": -0.56, "RPBE": -0.74, "PBEsol": -0.61}, "initial-state_part_in_r²SCAN_eV": 1.4, "final-state_part_in_r²SCAN_eV": -1.96}], "in_r²SCAN": {"bader_charge_without_and_with_the_hole_e": [2.78, 1.79], "species'_gain_of_bader_electrons_with_the_hole": 0.52, "correction_for_the_hole's_images_already_included_eV": -0.1}}, {"line": "Cl 2p3/2", "atom": "Cl2", "which_is": "Cl in SiMe3Cl, bonded to Si, and to Ru of the surface", "atoms_like_it_with_itself": 1, "bond_lengths_ang": {"Si": [2.14], "surface Ru": [2.54]}, "height_over_the_clean_face's_outermost_heavy_atom_ang": 2.6, "binding_energy_eV": {"r²SCAN": 199.77, "RPBE": 199.74, "PBEsol": 199.65}, "shifts": [{"from": "free SiMe3Cl's Cl bonded to Si", "eV": {"r²SCAN": -0.5, "RPBE": -0.66, "PBEsol": -0.5}, "initial-state_part_in_r²SCAN_eV": 2.09, "final-state_part_in_r²SCAN_eV": -2.59}], "in_r²SCAN": {"bader_charge_without_and_with_the_hole_e": [-0.74, -0.12], "species'_gain_of_bader_electrons_with_the_hole": 0.37, "correction_for_the_hole's_images_already_included_eV": -0.05}}, {"line": "C 1s", "atom": "C3", "which_is": "C in SiMe3Cl, bonded to 3 H and Si", "atoms_like_it_with_itself": 3, "bond_lengths_ang": {"H": [1.09, 1.09, 1.1], "Si": [1.85]}, "height_over_the_clean_face's_outermost_heavy_atom_ang": 3.5, "binding_energy_eV": {"r²SCAN": 284.23, "RPBE": 284.25, "PBEsol": 284.13}, "shifts": [{"from": "free SiMe3Cl's C bonded to 3 H and Si", "eV": {"r²SCAN": -0.87, "RPBE": -0.99, "PBEsol": -0.89}, "initial-state_part_in_r²SCAN_eV": 1.17, "final-state_part_in_r²SCAN_eV": -2.04}], "in_r²SCAN": {"bader_charge_without_and_with_the_hole_e": [-0.76, -1.45], "species'_gain_of_bader_electrons_with_the_hole": 0.34, "range_of_the_like_atoms'_initial-state_shifts_from_this_one_eV": [0.0, 0.15], "correction_for_the_hole's_images_already_included_eV": -0.12}}, {"line": "Ru 3d5/2", "atom": "Ru4", "which_is": "surface Ru bonded to 9 Ru, and to Cl of the species", "atoms_like_it_with_itself": 1, "bond_lengths_ang": {"Ru": "2.60 to 2.73", "species Cl": [2.54]}, "height_over_the_clean_face's_outermost_heavy_atom_ang": 0.0, "binding_energy_eV": {"r²SCAN": 279.72, "RPBE": 279.72, "PBEsol": 279.76}, "shifts": [{"from": "the substrate's own line", "eV": {"r²SCAN": -0.28, "RPBE": -0.27, "PBEsol": -0.23}, "initial-state_part_in_r²SCAN_eV": -0.23, "final-state_part_in_r²SCAN_eV": -0.05}], "in_r²SCAN": {"bader_charge_without_and_with_the_hole_e": [0.04, -0.23], "correction_for_the_hole's_images_already_included_eV": 0.0}}], "agreement_of_the_functionals": {"shifts_whose_sign_they_agree_on": 4, "shifts_whose_sign_they_disagree_on": 0, "their_mean_span": "0.13 eV, or 23% of the shifts' mean size"}, "clean_face's_top_atoms'_binding_energies_in_r²SCAN_eV": ["Ru bonded to 9 Ru, 0.0 Å deep: 279.65", "Ru bonded to 12 Ru, 2.0 Å deep: 280.16"], "structure": {"about": "In Å, with z along the outward normal. The atoms with lines are numbered, and the rest of the species and the slab's nearest atoms follow.", "cell_ang": [[10.788, 0.0, 0.0], [-5.394, 9.343, 0.0], [0.0, 0.0, 23.0]], "atoms": ["Si1 0.00 0.00 0.00", "Cl2 1.47 0.84 -1.31", "C3 -0.06 -1.82 -0.33", "Ru4 1.15 0.67 -3.83", "H -0.70 -2.31 0.42", "H -0.50 -2.04 -1.31", "H 0.93 -2.28 -0.29", "C -1.60 0.87 -0.33", "H -2.34 0.57 0.42", "H -1.49 1.96 -0.29", "H -2.01 0.61 -1.31", "C 0.70 0.40 1.67", "H 0.81 1.48 1.81", "H 0.04 0.02 2.45", "H 1.68 -0.06 1.81", "Ru -0.19 1.45 -5.92", "Ru -0.20 -1.69 -3.88", "Ru 1.16 -0.89 -5.92", "Ru -1.56 0.67 -3.88", "Ru 2.51 1.45 -5.92", "Ru -0.21 3.03 -3.88", "Ru 2.52 -1.69 -3.88", "Ru 3.88 0.68 -3.88", "Ru 2.53 3.03 -3.88", "Ru 3.85 5.34 -3.88", "Ru 6.55 0.67 -3.88", "Ru -2.89 -1.66 -3.87"]}, "run_times": ["the ground state of a slab in VASP, in PBEsol and then RPBE and then r²SCAN (78 atoms): 2,271 s on 16 vCPUs (AMD EPYC).", "a core hole of a slab in VASP, in PBEsol and then RPBE and then r²SCAN, 4 runs (78 atoms): 1,272 to 1,921 s each on 16 vCPUs (AMD EPYC, Intel Xeon)."]}